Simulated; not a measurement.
{"formula": "RuAl5", "space_group": "P-62m", "property": "plasma frequency and Fermi velocity", "method": {"name": "r²SCAN", "program": "The DFT code and BoltzTraP2 26.3.1", "known_error": "In our tests on 28 metals, its plasma frequencies missed the measured ones by 13% in the median and were mostly too high, most of all in the magnets Fe and FeSn, at 1.7 and 2.6 times the measured."}, "notes": ["BoltzTraP2 interpolated the bands from 192 irreducible k-points. The sums over the Fermi surface are at 300 K, without spin–orbit coupling. The plasma frequency is Drude's, unscreened. All electrons are taken to have one mean free path λ, which isn't calculated. Correlations that make electrons heavier are left out."], "caution": "The crystal's structure or ground state is in some doubt; see the notes after the results.", "values": {"plasma_frequency_eV": 4.15, "rms_fermi_velocity_1e5_m_per_s": 4.95, "resistivity_times_mean_free_path_1e-16_ohm_m2": 15.6, "lowest_plasma_frequency_eV": 3.97, "highest_plasma_frequency_eV": 4.48, "resistivity_times_mean_free_path_along_best_axis_1e-16_ohm_m2": 12.2, "resistivity_times_mean_free_path_along_worst_axis_1e-16_ohm_m2": 18.2}, "structure": {"cell": {"a": 4.748, "c": 4.493}, "sites": [["Ru", "1a", 0, 0, 0], ["Al", "2c", "1/3", "2/3", 0], ["Al", "3g", 0.3186, 0, 0.5]], "relaxed_in": "r²SCAN", "starting_structure": "a calculated one from the Alexandria database"}, "ground_state": {"method": "r²SCAN", "program": "dft", "energy_above_hull_meV_per_atom": 69, "magnetic_order": "none"}, "notes_on_the_results": {"notes": ["The plasma frequency is 3.97 eV in the ab plane and 4.48 along c, with a root mean square of 4.15. On their own k-mesh, these sums have 0.39 states per eV and atom at the Fermi level.", "The resistivity times λ is 18.2 × 10⁻¹⁶ Ω m² in the ab plane and 12.2 along c, with a harmonic mean of 15.6.", "The remaining notes are on the crystal's structure and ground state.", "Another structure of this formula, one from Alexandria in space group I4/mcm, lies 11 meV per atom below the crystal."]}, "run_times": {"this_property": ["r²SCAN single point with band energies, 3 runs (6 atoms, 9×9×9 k-mesh): from 7 s (bands at 84 k-points) to 14 s (bands at 320 k-points) on 4 vCPUs (AMD EPYC), summing to 30 s.", "BoltzTraP2, band interpolation and Boltzmann transport, 2 runs (6 atoms, 3 bands): 5 s (84 irreducible k-points) and 5 s (192 irreducible k-points) on 4 vCPUs (AMD EPYC).", "Together these used 2.7 vCPU-minutes."]}}